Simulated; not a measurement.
{"formula": "Bi2Sn2S5", "space_group": "P-3m1", "property": "band gap under pressure", "method": {"name": "r²SCAN+rVV10, from cells of slightly less and more volume with the shape and atoms relaxed, at 0 K", "program": "dft", "known_error": "In our tests of r²SCAN on nine mostly stiff crystals without moments, the gap's dE/d ln V was on average 1.0 eV from the measured one and its dE/dP 7 meV per GPa, though a soft crystal's error per GPa can be many times that."}, "notes": ["Its molecules, chains or layers are only weakly bound to one another, so the modulus, and any slope per GPa, is rough.", "The remaining notes are on the crystal's structure and ground state.", "The ground state's two gaps alone don't show whether spin–orbit coupling has inverted the bands.", "Without spin–orbit coupling, the gap in r²SCAN+rVV10 of a compound of Pb, Bi or Po can be far wider than the real one, as it is in PbTe and Bi₂Te₃.", "With spin–orbit coupling a gap in r²SCAN+rVV10 is usually too narrow, unless the bands are inverted, so it needn't be nearer the real one than the gap without."], "caution": "Some of these results are doubtful; see the notes after them.", "values": {"gap_slope_with_pressure_meV_per_GPa": -76.7, "gap_slope_with_log_volume_eV": 2.96, "least_direct_gap_slope_with_log_volume_eV": 2.56, "hydrostatic_bulk_modulus_GPa": 38.6}, "structure": {"cell": {"a": 4.047, "c": 16.063}, "sites": [["Bi", "2c", 0, 0, 0.3269], ["Sn", "2d", "1/3", "2/3", 0.1063], ["S", "1a", 0, 0, 0], ["S", "2d", "1/3", "2/3", 0.4142], ["S", "2d", "1/3", "2/3", 0.79]], "relaxed_in": "r²SCAN+rVV10", "starting_structure": "a calculated one, made by putting other elements into a structure from the Materials Project or the Crystallography Open Database and relaxing it with the learned potential PET-OMat"}, "ground_state": {"method": "r²SCAN+rVV10", "program": "dft", "energy_above_hull_meV_per_atom": 58, "band_gap_eV": 0.51, "band_gap_with_spin_orbit_eV": 0.12, "magnetic_order": "none"}, "notes_on_the_results": {"notes": ["With 2% less and more volume (steps of 0.02 in ln V), and the shape and atoms relaxed, the pressure changes by +0.87 and −0.68 GPa, which is a bulk modulus of 38.6 GPa. Each 1% of volume changes a by 0.18% and c by 0.64%.", "The r²SCAN+rVV10 gap changes by −68 meV when squeezed and by +50 meV when stretched, so dE/d ln V is 2.96 eV and dE/dP is −76.7 meV per GPa.", "The least direct gap changes by −59 meV when squeezed and by +43 meV when stretched, so its dE/d ln V is 2.56 eV and its dE/dP is −66.4 meV per GPa.", "Spin–orbit coupling more than halves the gap in r²SCAN+rVV10, so these values, which leave it out, may be far off."]}, "run_times": {"this_property": ["r²SCAN+rVV10 relaxation in a fixed cell, 5 runs (9 atoms, 225 k-points): from 6 s (1 step) to 12 s (4 steps) on 16 vCPUs (AMD EPYC), summing to 47 s.", "r²SCAN+rVV10 single point with band energies, 3 runs (9 atoms, 144 k-points, bands at 28 k-points): 12 to 13 s each on 4 vCPUs (AMD EPYC), summing to 37 s.", "Together these used 15 vCPU-minutes."]}}